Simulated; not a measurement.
{"formula": "PrMoO4Br", "space_group": "P-1", "property": "orbital make-up of the electronic states", "method": {"name": "r²SCAN, with Löwdin's projections of the states", "program": "our DFT code", "known_error": "In our tests on 61 crystals, our DFT code and VASP agreed within 0.05 eV on a centre and 1 point on a share nine times in ten, but another choice of orbitals often changes a share by 10 to 60% of itself, and typically moves a centre by 0.1 eV, or by 0.3 for an early metal's d and 0.7 for a metal's p."}, "notes": ["Our DFT code projects the states on free atoms' orbitals, made orthogonal by Löwdin's method, and our own script averages over energy, so counts and shares are approximate.", "A shell's centre is the mean energy of the middle 80% of its filled states, over all its element's atoms, and its marks are the means around their 10% and 90% points. Its count includes its share of the bonds, so a formally empty shell has one too.", "What a shell has below the lowest energy that is counted, as in the 2s bands of N, O and F, is left out, so its count can be short.", "Energies are from the valence-band top, and states are counted down to −12 eV. A shell may have gaps between its marks, so its centre is a mean and needn't be a level. Weight in a distant band can pull a mark far out, and the centre too.", "The shares of the highest filled and the lowest empty state are means over any states that are degenerate with them. Those within 0.3 eV can differ, since a flatter band nearby can outweigh that state.", "The rest of the states lies in shells that aren't named, such as most elements' outer s, or in no orbital, as between the atoms. Most metals' empty p shells aren't projected on, so their neighbours' counts and shares take in part of that weight.", "The d shell of Pr is wide enough to take in part of the neighbours' states, so its weight in the filled states can be too high.", "These states are calculated without spin–orbit coupling, which would split Br 4p.", "The remaining notes are on the crystal's structure and ground state.", "The crystal lies 9 meV per atom above another structure of this formula, one built by analogy with a form of LaMoO₄Br, in space group Pc.", "A real form can lie above another if it is made at high pressure or temperature. DFT can also misrank two forms, as r²SCAN puts rutile above anatase, and hcp Co above bcc.", "Pr is calculated as trivalent, with its 4f electrons held in the core, so their moment and levels are left out. Its PAW file is pslibrary's, regenerated with an added f projector that was set by agreement with VASP.", "Pr's filled 4f level can really lie above the anions' bands, and narrow the gap greatly.", "The gap in r²SCAN is usually too narrow, unless a real 4f level lies inside it."], "values": {"filled_shells": {"Pr 5d": {"electrons_per_atom": 1.2, "centre_eV": -3.49, "lower_mark_eV": -5.5, "upper_mark_eV": -1.2}, "Mo 4d": {"electrons_per_atom": 3.4, "centre_eV": -5.08, "lower_mark_eV": -5.7, "upper_mark_eV": -4.2}, "O 2p": {"electrons_per_atom": 4.7, "centre_eV": -3.41, "lower_mark_eV": -5.4, "upper_mark_eV": -1.9}, "Br 4p": {"electrons_per_atom": 5.5, "centre_eV": -1.07, "lower_mark_eV": -2.4, "upper_mark_eV": -0.5}}, "shares_within_0.3_eV_of_the_valence_band_top_percent": {"Br 4p": 92, "Pr 5d": 4, "O 2p": 2, "the rest": 2}, "shares_within_0.3_eV_of_the_conduction_band_bottom_percent": {"Mo 4d": 51, "O 2p": 25, "Pr 5d": 20, "Br 4p": 1, "the rest": 4}, "shares_of_the_highest_filled_state_percent": {"Br 4p": 92, "Pr 5d": 4, "O 2p": 2, "the rest": 1}, "shares_of_the_lowest_empty_state_percent": {"Mo 4d": 49, "Pr 5d": 26, "O 2p": 20, "Br 4p": 2, "the rest": 3}}, "structure": {"cell": {"a": 7.013, "b": 7.493, "c": 11.352, "alpha": 106.46, "beta": 106.72, "gamma": 92.34}, "sites": [["Pr", "2i", 0.1039, 0.3581, 0.2318], ["Pr", "2i", 0.1443, 0.1261, 0.7309], ["Mo", "2i", 0.2334, 0.82, 0.1341], ["Mo", "2i", 0.2742, 0.59, 0.6313], ["O", "2i", 0.1079, 0.0199, 0.1784], ["O", "2i", 0.1246, 0.6645, 0.1991], ["O", "2i", 0.1641, 0.7924, 0.6962], ["O", "2i", 0.1764, 0.7336, 0.9663], ["O", "2i", 0.1825, 0.5104, 0.4622], ["O", "2i", 0.1888, 0.4313, 0.7019], ["O", "2i", 0.4647, 0.3684, 0.3218], ["O", "2i", 0.4932, 0.8699, 0.2065], ["Br", "2i", 0.2451, 0.0373, 0.4818], ["Br", "2i", 0.3068, 0.2899, 0.0197]], "relaxed_in": "r²SCAN", "starting_structure": "a calculated one from the Materials Project"}, "ground_state": {"method": "r²SCAN", "program": "our DFT code", "energy_above_hull_meV_per_atom": 9, "magnetic_order_without_4f_moments": "none"}, "run_times": {"this_property": ["Our DFT code, r²SCAN single point with density of states (28 atoms, 48 k-points, 432-point k-mesh for the density of states): 2.4 min on 16 vCPUs (AMD EPYC)."]}}